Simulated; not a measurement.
{"formula": "RbNa2PS4", "space_group": "P-42_1c", "property": "refractive index and optical absorption", "method": {"name": "r²SCAN+rVV10 by independent particles, moved to HSE06's gap, without excitons, local fields, phonons or spin–orbit coupling", "program": "dft", "known_error": "In our tests on 54 crystals with direct gaps over 1.2 eV, it missed the refractive index measured below the gap by 3% on average, while Abbe numbers were about a quarter too high, and absorption near the edge was often only half the measured."}, "notes": ["The onsets share the error of HSE06's gap. In our tests on 150 semiconductors to which it gave 1 to 4 eV, HSE06 missed the measured gap by 0.3 eV on average, and was up to about 1 eV too narrow in ionic ones.", "The remaining notes are on the crystal's structure and ground state.", "The gap in r²SCAN+rVV10 is typically 20 to 30% too narrow, by our tests."], "caution": "The crystal's structure or ground state is in some doubt; see the notes after the results.", "structure": {"cell": {"a": 6.859, "c": 8.002}, "sites": [["Rb", "2a", 0, 0, 0], ["Na", "4d", 0, 0.5, 0.1262], ["P", "2b", 0, 0, 0.5], ["S", "8e", 0.1436, 0.2048, 0.3587]], "relaxed_in": "r²SCAN+rVV10", "starting_structure": "a calculated one, made by putting other elements into a structure from the Materials Project or the Crystallography Open Database and relaxing it with the learned potential PET-OMat"}, "values": {"refractive_index_at_long_wavelengths": 1.98, "electronic_permittivity": 3.92, "refractive_index_at_589_nm": 2.04, "refractive_index_at_589_nm_by_polarisation": {"across c": 2.05, "along c": 2.02}, "birefringence_at_long_wavelengths": 0.027, "birefringence_at_589_nm": 0.03, "abbe_number": 24, "onset_of_direct_absorption_at_1_per_μm_eV": 4.33, "onset_above_band_gap_eV": 0.73, "onset_of_direct_absorption_at_10_per_μm_eV": 5.29, "direct_absorption_at_589_nm_per_μm": 0, "efficiency_of_an_ideal_solar_cell_0.5_μm_thick_by_direct_absorption_percent": 0.0}, "ground_state": {"method": "r²SCAN+rVV10", "program": "dft", "energy_above_hull_meV_per_atom": 0, "magnetic_order": "none"}, "notes_on_the_results": {"notes": ["Every transition is moved up by 0.76 eV, which makes the least direct gap 3.60 eV, as in HSE06. That is also its band gap.", "The transition across r²SCAN+rVV10's least direct gap, at Γ, is forbidden or nearly so: its Kane energy 2|p|²/m is under 0.01 eV. The first transition at that point whose mean Kane energy is 1 eV or more lies 1.64 eV higher.", "Direct absorption that is under 1 per μm, but can still matter in a thick piece, begins at the least direct gap of 3.60 eV.", "The polarisations' onsets lie close together: their spread, from where one reaches 1 per μm to where all do, is 0.07 eV.", "Up to 11 eV, the mean ε₂, smoothed by 0.1 eV, has peaks of 6.2 at 5.8 eV, 7.4 at 6.8 eV, 7.8 at 8.7 eV and 6.3 at 9.7 eV.", "The remaining notes are on the crystal's structure and ground state.", "The crystal's relaxation moved far from the starting structure."]}, "run_times": {"this_property": ["HSE06 single point (16 atoms, 32 k-points): 25 s on 16 vCPUs (Intel Xeon).", "r²SCAN+rVV10 single point with independent-particle optics (16 atoms, 48 k-points, 126 bands, k·p interpolation between the k-points): 93 s on 4 vCPUs (Intel Xeon).", "r²SCAN+rVV10 single point with independent-particle optics (16 atoms, 48 k-points, 1 k-point for the optics, 32 empty bands): 46 s on 4 vCPUs (Intel Xeon).", "Together these used 16 vCPU-minutes."]}}